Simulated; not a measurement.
{"material": "amorphous SiO₂/largely crystalline HfO₂ with an oxide layer of 50% Ba and 50% La, at 3.6×10¹⁴ cations/cm²", "family": "thinner and thicker dipole layers between amorphous silica and largely crystalline hafnia", "design": {"dopant": "La", "codopant": "Ba", "share": 50, "cations": 4}, "added_cations_1e14_per_cm2": {"Ba": 1.81, "La": 1.81}, "method": "Learned potentials made this structure. NEP89 quenched the two films, and PET-MAD relaxed them, and then, with every mass set to 25 u, melted the middle of the stack at 5000 K, held it at 3200 K for 4.5 ps, cooled it to 1400 K in 9 ps and then to 100 K, and relaxed it. r²SCAN at 500 eV (PAW, Γ point, dipole correction) then relaxed it for up to 12 steps, towards 0.12 eV/Å. Atoms tagged 0 stayed where the potentials put them, and those tagged 2 moved as one body. The undoped stacks' and crystalline oxides' values were calculated beforehand in the DFT code, with the same PAW files. A threshold shift is the vacuum step of a blank, which is the same stack with a layer of HfO₂, less this stack's. The blank's layer has as many cations as this one. What HSE06 adds to the blank is taken from a blank with eight. No cell was tested for whether bonds still join the silica to the hafnia.", "check_against_measurements": "At this dose the method failed its check. With La, Al and Y, mean shifts from the blank were 0.165 V off, where predicting no shift gives 0.166, though the three came out in the measured order. From the stack with no layer, which wasn't the check's zero, they were 0.05 V off. The measured values were interpolated or scaled from other doses, and the other elements and quantities are unchecked at this one. No measured shift was compared for Ba. Measured with La alone, in other stacks: −55 mV for each 10¹⁴/cm² (Suarez-Segovia et al., IEEE Electron Device Letters), and −0.35 V from a cap of unknown dose (Sato et al., VLSI Symposium 2008).", "limits": "There is no silicon channel, gate metal or fixed charge, and the layer was put at the interface by hand. The potentials have no explicit long-range electrostatics. PET-MAD's energies favour large dipoles more than r²SCAN's do, so it probably exaggerates differences between layers. The slab's free faces can set its gap. The melt's height is fixed by an assumed volume for each oxide, which the added thickness mostly repeats.", "note": "This is one small glass. Its step scatters from glass to glass by 0.6 to 1.2 V, depending on the layer, so only the mean of many is a prediction. A state's shares are as the DFT code divides it among the atoms, and another division would give other shares.", "zero_of_the_shifts": "The blank only adds HfO₂ to HfO₂, which should shift nothing, yet its vacuum step lies 0.21 ± 0.05 V from that of the stack with no layer, for an unknown cause. So the zero of these shifts is unsure by about that much, and those from the blank were mostly more negative than the measured ones.", "threshold_shift_of_all_cells_V": {"mean": -0.642, "standard_error": 0.069, "cells": 128, "mean_from_the_stack_with_no_layer": -0.429}, "r2SCAN": {"vacuum_step_hafnia_less_silica_eV": -0.743, "slab_gap_eV": 4.17, "highest_filled_state_shares": {"Si": 0.0, "O": 0.95, "Hf": 0.05, "Ba": 0.0, "La": 0.0}, "lowest_empty_state_shares": {"Si": 0.03, "O": 0.55, "Hf": 0.16, "Ba": 0.22, "La": 0.04}, "threshold_shift_V": -0.697, "largest_force_left_eV_per_angstrom": 0.066, "dopants": {"Ba": {"effective_coordination_number": 5.3, "oxygen_bond_angstrom": 2.788, "share_of_its_oxygens_on_Si": 0.7, "share_of_its_oxygens_on_Hf": 0.5}, "La": {"effective_coordination_number": 6.13, "oxygen_bond_angstrom": 2.454, "share_of_its_oxygens_on_Si": 0.25, "share_of_its_oxygens_on_Hf": 0.83}}, "Si_O_Si_bridges": 44, "oxygens_on_one_Si": 8, "O_O_bonds": 0}, "structure_from_the_learned_potentials": {"cell_angstrom": [10.5, 10.5, 28.0], "elements": "Si Si Si O O Si O Si O O O O O Si O Si O Si O O O Si O O Si O O O O O Si Si Si O Si Si O Si O O O O Si O Si O O O O O Si Si O O O Si Si O O O Si O O Si O O O O O O O O O O Hf O Hf Hf Hf O O Hf O O O O O O Hf Hf O Hf Hf O O Hf Hf O O Hf Hf Hf O O O Hf O Hf O Hf Hf O O O O O Hf O O Hf O O O O O O O O O O Hf O O O O O Hf O O Hf O O O Hf Ba O O O Ba O La La O", "tags": "011111111000010101011101111100100011001111100111110000000001000010010111211122221121122112212122121221212111221211121122111121211211222121222221111111111", "positions_angstrom": [[6.223, 4.49, 6.571], [6.073, 4.073, 9.746], [8.55, 2.635, 10.808], [4.26, 3.408, 12.802], [9.236, 6.528, 12.838], [1.794, 5.588, 10.478], [0.924, 5.102, 9.215], [0.276, 6.975, 12.548], [0.939, 5.683, 11.844], [4.187, 0.811, 5.92], [7.568, 8.087, 6.022], [6.368, 3.982, 8.099], [7.666, 4.291, 5.823], [5.196, 6.412, 11.726], [9.73, 7.758, 7.503], [3.217, 0.407, 11.441], [4.166, 2.169, 8.114], [7.334, 9.558, 14.453], [9.373, 4.705, 7.757], [8.462, 0.165, 14.88], [2.66, 1.941, 11.385], [4.564, 0.144, 14.23], [4.89, 8.663, 6.375], [1.056, 7.623, 13.776], [7.856, 7.221, 12.395], [5.506, 5.435, 10.424], [7.796, 7.382, 10.772], [6.77, 9.708, 10.531], [3.679, 10.112, 8.214], [10.27, 10.38, 7.231], [7.42, 0.081, 9.353], [9.988, 9.17, 8.245], [6.169, 7.696, 6.831], [6.127, 0.39, 8.396], [6.536, 8.162, 10.061], [3.717, 3.235, 11.312], [9.416, 6.224, 5.474], [9.2, 7.764, 5.968], [9.889, 3.262, 10.14], [2.929, 4.484, 10.684], [3.585, 10.488, 12.946], [0.204, 8.178, 11.346], [1.456, 8.509, 10.312], [8.571, 9.499, 8.922], [10.389, 3.931, 8.77], [5.199, 7.829, 10.911], [8.161, 1.406, 9.808], [7.425, 3.778, 10.584], [2.298, 7.133, 10.16], [7.908, 8.676, 13.183], [9.216, 4.729, 6.127], [3.746, 9.859, 6.594], [6.428, 7.874, 8.454], [5.076, 3.48, 5.965], [2.205, 9.547, 6.053], [0.645, 10.102, 5.897], [0.906, 2.618, 6.228], [0.977, 9.071, 8.865], [0.717, 1.18, 5.426], [4.987, 2.973, 10.298], [3.995, 2.358, 6.494], [5.842, 6.102, 6.533], [2.51, 2.918, 6.102], [4.596, 0.791, 8.877], [4.457, 0.455, 10.441], [0.59, 2.769, 7.848], [10.373, 3.712, 5.551], [2.095, 9.825, 11.032], [10.183, 8.895, 5.202], [6.521, 6.377, 12.756], [6.129, 10.471, 13.785], [3.919, 6.348, 12.657], [9.776, 4.624, 20.976], [4.497, 0.732, 19.064], [7.991, 4.68, 17.633], [4.753, 4.836, 15.283], [1.027, 0.489, 21.268], [6.276, 8.398, 22.365], [2.772, 3.151, 22.368], [6.276, 9.871, 20.976], [4.576, 3.263, 18.864], [9.759, 2.154, 18.618], [6.276, 1.899, 20.783], [9.906, 0.756, 17.155], [2.556, 8.683, 17.074], [4.524, 1.854, 22.741], [1.026, 1.859, 22.741], [2.662, 0.72, 17.178], [6.287, 2.012, 18.625], [9.776, 3.153, 22.368], [2.777, 9.874, 20.982], [9.77, 7.364, 18.613], [6.273, 3.15, 22.367], [6.233, 0.53, 17.119], [1.026, 7.107, 22.741], [9.779, 8.402, 22.37], [4.339, 10.061, 17.246], [2.776, 1.902, 20.782], [9.487, 6.036, 17.126], [4.526, 0.487, 21.267], [4.524, 5.736, 21.261], [8.206, 10.017, 17.168], [6.279, 7.148, 20.779], [4.505, 6.015, 19.138], [8.022, 1.855, 22.739], [1.005, 9.937, 17.647], [6.344, 5.973, 17.244], [2.797, 2.174, 18.616], [8.027, 7.104, 22.734], [1.025, 5.741, 21.265], [6.294, 7.303, 18.726], [1.022, 4.301, 22.794], [9.386, 3.392, 16.9], [1.971, 4.727, 14.66], [3.036, 6.075, 17.028], [4.524, 4.296, 22.789], [3.503, 3.518, 14.708], [1.042, 6.064, 18.985], [9.782, 1.904, 20.784], [2.777, 8.4, 22.368], [7.066, 8.799, 15.83], [8.044, 6.03, 19.212], [4.418, 1.602, 14.886], [8.047, 0.726, 18.998], [8.024, 4.297, 22.79], [7.881, 8.525, 18.555], [9.778, 9.874, 20.981], [4.702, 8.503, 18.433], [1.037, 3.201, 18.601], [6.275, 4.621, 20.976], [2.719, 7.31, 18.628], [9.908, 8.766, 17.073], [4.527, 7.102, 22.734], [2.775, 7.151, 20.781], [9.786, 7.153, 20.782], [1.0, 8.541, 19.072], [8.025, 5.736, 21.263], [1.03, 0.76, 19.19], [2.773, 4.624, 20.979], [8.026, 0.486, 21.268], [4.528, 9.544, 22.792], [8.024, 9.546, 22.793], [1.028, 9.55, 22.798], [4.647, 4.721, 17.401], [7.035, 2.552, 14.466], [8.003, 3.269, 19.068], [8.74, 2.114, 12.304], [3.101, 3.341, 16.802], [10.146, 0.018, 12.922], [6.404, 3.393, 17.025], [3.146, 6.98, 14.701], [0.915, 4.713, 16.804], [4.241, 9.444, 15.248]]}, "structure_after_r2SCAN": {"cell_angstrom": [10.5, 10.5, 28.0], "elements": "Si Si Si O O Si O Si O O O O O Si O Si O Si O O O Si O O Si O O O O O Si Si Si O Si Si O Si O O O O Si O Si O O O O O Si Si O O O Si Si O O O Si O O Si O O O O O O O O O O Hf O Hf Hf Hf O O Hf O O O O O O Hf Hf O Hf Hf O O Hf Hf O O Hf Hf Hf O O O Hf O Hf O Hf Hf O O O O O Hf O O Hf O O O O O O O O O O Hf O O O O O Hf O O Hf O O O Hf Ba O O O Ba O La La O", "tags": "011111111000010101011101111100100011001111100111110000000001000010010111211122221121122112212122121221212111221211121122111121211211222121222221111111111", "positions_angstrom": [[6.223, 4.49, 6.571], [6.088, 4.057, 9.735], [8.558, 2.628, 10.793], [4.188, 3.317, 12.72], [9.242, 6.424, 12.778], [1.823, 5.577, 10.425], [0.927, 5.108, 9.176], [0.273, 6.907, 12.496], [0.976, 5.637, 11.795], [4.187, 0.811, 5.92], [7.568, 8.087, 6.022], [6.368, 3.982, 8.099], [7.666, 4.291, 5.823], [5.2, 6.375, 11.683], [9.73, 7.758, 7.503], [3.172, 0.414, 11.368], [4.166, 2.169, 8.114], [7.263, 9.465, 14.34], [9.373, 4.705, 7.757], [8.376, 0.077, 14.784], [2.613, 1.934, 11.18], [4.528, 0.111, 14.139], [4.89, 8.663, 6.375], [1.029, 7.574, 13.726], [7.87, 7.134, 12.331], [5.5, 5.423, 10.366], [7.819, 7.346, 10.716], [6.792, 9.699, 10.532], [3.679, 10.112, 8.214], [10.27, 10.38, 7.231], [7.42, 0.082, 9.35], [9.988, 9.17, 8.245], [6.169, 7.696, 6.831], [6.127, 0.39, 8.396], [6.555, 8.155, 10.055], [3.696, 3.203, 11.214], [9.416, 6.224, 5.474], [9.2, 7.764, 5.968], [9.897, 3.266, 10.138], [2.969, 4.478, 10.57], [3.488, 10.579, 12.899], [0.196, 8.109, 11.298], [1.454, 8.475, 10.291], [8.571, 9.499, 8.922], [10.389, 3.931, 8.77], [5.228, 7.814, 10.912], [8.161, 1.414, 9.781], [7.436, 3.776, 10.582], [2.322, 7.122, 10.115], [7.909, 8.591, 13.105], [9.216, 4.729, 6.127], [3.746, 9.859, 6.594], [6.428, 7.874, 8.454], [5.076, 3.48, 5.965], [2.205, 9.547, 6.053], [0.645, 10.102, 5.897], [0.906, 2.618, 6.228], [0.977, 9.071, 8.865], [0.717, 1.18, 5.426], [5.019, 2.934, 10.268], [3.995, 2.358, 6.494], [5.842, 6.102, 6.533], [2.51, 2.918, 6.102], [4.596, 0.791, 8.877], [4.464, 0.416, 10.435], [0.59, 2.769, 7.848], [10.373, 3.712, 5.551], [2.074, 9.789, 11.015], [10.183, 8.895, 5.202], [6.537, 6.29, 12.687], [6.067, 10.364, 13.639], [3.915, 6.307, 12.593], [9.688, 4.541, 20.832], [4.401, 0.647, 18.915], [7.902, 4.595, 17.5], [4.666, 4.8, 15.181], [0.939, 0.406, 21.125], [6.188, 8.315, 22.222], [2.684, 3.068, 22.224], [6.188, 9.788, 20.833], [4.484, 3.178, 18.753], [9.669, 2.065, 18.474], [6.187, 1.816, 20.639], [9.828, 0.658, 17.017], [2.486, 8.598, 16.94], [4.436, 1.772, 22.597], [0.938, 1.776, 22.597], [2.568, 0.635, 17.038], [6.198, 1.931, 18.493], [9.687, 3.07, 22.224], [2.689, 9.791, 20.838], [9.687, 7.265, 18.469], [6.184, 3.067, 22.224], [6.16, 0.443, 16.997], [0.938, 7.024, 22.598], [9.691, 8.319, 22.226], [4.254, 9.987, 17.125], [2.688, 1.819, 20.639], [9.396, 5.943, 16.982], [4.437, 0.405, 21.124], [4.435, 5.653, 21.117], [8.124, 9.923, 17.046], [6.191, 7.065, 20.635], [4.418, 5.935, 19.001], [7.933, 1.772, 22.595], [0.922, 9.842, 17.522], [6.256, 5.889, 17.12], [2.7, 2.088, 18.48], [7.938, 7.022, 22.591], [0.937, 5.658, 21.121], [6.217, 7.223, 18.593], [0.934, 4.219, 22.651], [9.268, 3.28, 16.746], [1.906, 4.618, 14.532], [2.94, 5.985, 16.911], [4.436, 4.213, 22.645], [3.456, 3.445, 14.625], [0.952, 5.978, 18.831], [9.694, 1.821, 20.64], [2.688, 8.317, 22.224], [6.971, 8.699, 15.706], [7.962, 5.947, 19.069], [4.441, 1.55, 14.843], [7.967, 0.641, 18.856], [7.936, 4.214, 22.646], [7.802, 8.437, 18.418], [9.69, 9.791, 20.837], [4.626, 8.416, 18.285], [0.939, 3.111, 18.447], [6.187, 4.538, 20.832], [2.632, 7.226, 18.497], [9.83, 8.667, 16.941], [4.439, 7.02, 22.591], [2.686, 7.068, 20.637], [9.698, 7.07, 20.638], [0.92, 8.456, 18.943], [7.936, 5.653, 21.12], [0.942, 0.68, 19.048], [2.684, 4.541, 20.836], [7.937, 0.403, 21.124], [4.44, 9.462, 22.649], [7.936, 9.463, 22.65], [0.94, 9.467, 22.654], [4.561, 4.641, 17.302], [7.065, 2.463, 14.431], [7.918, 3.188, 18.938], [8.748, 2.082, 12.278], [3.023, 3.253, 16.688], [10.102, -0.062, 12.862], [6.303, 3.313, 16.912], [3.118, 6.913, 14.651], [0.823, 4.615, 16.659], [4.168, 9.389, 15.117]]}, "run_times": ["melt and quench of 2 cells with the learned potential PET-MAD, 64 runs (153 atoms): 1,863 to 4,908 s each on 4 vCPUs (AMD EPYC, Intel Xeon).", "r²SCAN relaxation, 128 runs (153 atoms): 119 to 816 s each on 16 vCPUs (AMD EPYC, Intel Xeon).", "HSE06 single point, 4 runs (153 atoms): 329 to 444 s each on 16 vCPUs (AMD EPYC)."]}